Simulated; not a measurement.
{"series": "on α-cristobalite SiO₂(101) with 4.9 single silanols per nm²: first ZrL₄ binds at O–H and loses L as HL; and in this step H₂O replaces the grafted group's L with OH, releasing HL", "what_changes": "the ligand L", "about": "These values are gathered from the members' own records, and the series may have further members that aren't given here. A pair of members is compared in the methods that have both. The methods disagree on it if two put it in opposite orders, each by more than any stated margin, and it's otherwise too close to tell if one is within that margin. Signs are counted likewise. A percentage is null where the mean size is within the margin. Agreement between methods doesn't show that they're right.", "quantities": [{"quantity": "the adsorption energy, in eV", "methods_and_checks": ["Plane-wave PAW DFT on slabs in the DFT code, with no zero-point terms. A learned potential proposed the structures, r²SCAN+rVV10 converged them, and any other method is a single point on those. This sort of step missed our check against measurements. Against 4 measured apparent activation energies, of silanes with silica's OH and of water with Al–CH₃, with zero-point terms added, r²SCAN+rVV10 was off by 0.27 eV on average (31% of their mean size), and too low in 2. On the same structures the error was 0.26 eV (30%) in HSE06-D3(BJ), 0.28 eV (33%) in rev-vdW-DF2, 0.48 eV (56%) in RPBE. Of 5 differences over 0.3 eV between those cases, r²SCAN+rVV10 had the right sign in 3, and was off by 0.45 eV (55%) on average. One reference was measured in supercritical CO₂, and one is our slope through two measured rates. No barrier of a metal precursor, or on a nitride, was checked. As a rough test of energies, one molecule's ligand exchanges in r²SCAN+rVV10 released this share of a whole cycle's measured heat, which includes the film's condensation: 72% for Al₂O₃. RPBE has no dispersion term, so can put a state that dispersion binds, as it does a large adsorbed molecule, far too high. The methods' agreement is therefore also counted without it."], "members": [{"member": "Cl", "r²SCAN+rVV10": -1.02, "HSE06-D3(BJ)": -0.93, "rev-vdW-DF2": -0.9, "RPBE": -0.49, "ωB97M-V": -0.99}, {"member": "NEtMe", "r²SCAN+rVV10": -0.79, "HSE06-D3(BJ)": -0.74, "rev-vdW-DF2": -0.72, "RPBE": -0.27, "ωB97M-V": -0.73}, {"member": "NMe₂", "note": "Its own record lists a doubt. It counts from a metastable form of the surface, which other members may not. Its barrier is out of a deeper well, in which a bond has already changed.", "r²SCAN+rVV10": -0.79, "HSE06-D3(BJ)": -0.62, "rev-vdW-DF2": -0.64, "RPBE": -0.06, "ωB97M-V": -0.75}], "agreement": {"margin": 0.03, "all methods but RPBE": {"on_each_member's_sign": {"agree": 3, "disagree": 0}, "on_each_pair's_order": {"agree": 2, "disagree": 0, "too_close_to_tell": 1}}, "all methods": {"on_each_member's_sign": {"agree": 3, "disagree": 0}, "on_each_pair's_order": {"agree": 2, "disagree": 0, "too_close_to_tell": 1}}, "HSE06-D3(BJ) against r²SCAN+rVV10": {"on_each_member's_sign": {"agree": 3, "disagree": 0}, "on_each_pair's_order": {"agree": 2, "disagree": 0, "too_close_to_tell": 1}, "mean_difference": 0.103, "mean_absolute_difference_as_percent_of_the_mean_size": 11.9, "mean_absolute_difference_in_changes_between_members_as_percent_of_their_mean_size": 52.2}, "rev-vdW-DF2 against r²SCAN+rVV10": {"on_each_member's_sign": {"agree": 3, "disagree": 0}, "on_each_pair's_order": {"agree": 2, "disagree": 0, "too_close_to_tell": 1}, "mean_difference": 0.113, "mean_absolute_difference_as_percent_of_the_mean_size": 13.1, "mean_absolute_difference_in_changes_between_members_as_percent_of_their_mean_size": 34.8}, "ωB97M-V against r²SCAN+rVV10": {"on_each_member's_sign": {"agree": 3, "disagree": 0}, "on_each_pair's_order": {"agree": 2, "disagree": 0, "too_close_to_tell": 1}, "mean_difference": 0.0433, "mean_absolute_difference_as_percent_of_the_mean_size": 5.0, "mean_absolute_difference_in_changes_between_members_as_percent_of_their_mean_size": 13.0}, "RPBE against r²SCAN+rVV10": {"on_each_member's_sign": {"agree": 3, "disagree": 0}, "on_each_pair's_order": {"agree": 2, "disagree": 0, "too_close_to_tell": 1}, "mean_difference": 0.593, "mean_absolute_difference_as_percent_of_the_mean_size": 68.5, "mean_absolute_difference_in_changes_between_members_as_percent_of_their_mean_size": 91.3}}}, {"quantity": "the reaction energy, in eV", "methods_and_checks": ["Plane-wave PAW DFT on slabs in the DFT code, with no zero-point terms. A learned potential proposed the structures, r²SCAN+rVV10 converged them, and any other method is a single point on those. This sort of step missed our check against measurements. Against 4 measured apparent activation energies, of silanes with silica's OH and of water with Al–CH₃, with zero-point terms added, r²SCAN+rVV10 was off by 0.27 eV on average (31% of their mean size), and too low in 2. On the same structures the error was 0.26 eV (30%) in HSE06-D3(BJ), 0.28 eV (33%) in rev-vdW-DF2, 0.48 eV (56%) in RPBE. Of 5 differences over 0.3 eV between those cases, r²SCAN+rVV10 had the right sign in 3, and was off by 0.45 eV (55%) on average. One reference was measured in supercritical CO₂, and one is our slope through two measured rates. No barrier of a metal precursor, or on a nitride, was checked. As a rough test of energies, one molecule's ligand exchanges in r²SCAN+rVV10 released this share of a whole cycle's measured heat, which includes the film's condensation: 72% for Al₂O₃. RPBE has no dispersion term, so can put a state that dispersion binds, as it does a large adsorbed molecule, far too high. The methods' agreement is therefore also counted without it."], "members": [{"member": "Cl", "r²SCAN+rVV10": 0.3, "HSE06-D3(BJ)": 0.32, "rev-vdW-DF2": 0.24, "RPBE": 0.18, "ωB97M-V": 0.27}, {"member": "NEtMe", "r²SCAN+rVV10": -0.63, "HSE06-D3(BJ)": -0.6, "rev-vdW-DF2": -0.61, "RPBE": -1.2, "ωB97M-V": -0.62}, {"member": "NMe₂", "note": "Its own record lists a doubt. It counts from a metastable form of the surface, which other members may not. Its barrier is out of a deeper well, in which a bond has already changed.", "r²SCAN+rVV10": -0.66, "HSE06-D3(BJ)": -0.62, "rev-vdW-DF2": -0.6, "RPBE": -0.94, "ωB97M-V": -0.68}], "agreement": {"margin": 0.03, "all methods but RPBE": {"on_each_member's_sign": {"agree": 3, "disagree": 0}, "on_each_pair's_order": {"agree": 2, "disagree": 0, "too_close_to_tell": 1}}, "all methods": {"on_each_member's_sign": {"agree": 3, "disagree": 0}, "on_each_pair's_order": {"agree": 2, "disagree": 1}}, "HSE06-D3(BJ) against r²SCAN+rVV10": {"on_each_member's_sign": {"agree": 3, "disagree": 0}, "on_each_pair's_order": {"agree": 2, "disagree": 0, "too_close_to_tell": 1}, "mean_difference": 0.03, "mean_absolute_difference_as_percent_of_the_mean_size": 5.7, "mean_absolute_difference_in_changes_between_members_as_percent_of_their_mean_size": 2.1}, "rev-vdW-DF2 against r²SCAN+rVV10": {"on_each_member's_sign": {"agree": 3, "disagree": 0}, "on_each_pair's_order": {"agree": 2, "disagree": 0, "too_close_to_tell": 1}, "mean_difference": 0.00667, "mean_absolute_difference_as_percent_of_the_mean_size": 8.8, "mean_absolute_difference_in_changes_between_members_as_percent_of_their_mean_size": 12.5}, "ωB97M-V against r²SCAN+rVV10": {"on_each_member's_sign": {"agree": 3, "disagree": 0}, "on_each_pair's_order": {"agree": 2, "disagree": 0, "too_close_to_tell": 1}, "mean_difference": -0.0133, "mean_absolute_difference_as_percent_of_the_mean_size": 3.8, "mean_absolute_difference_in_changes_between_members_as_percent_of_their_mean_size": 4.2}, "RPBE against r²SCAN+rVV10": {"on_each_member's_sign": {"agree": 3, "disagree": 0}, "on_each_pair's_order": {"agree": 2, "disagree": 0, "too_close_to_tell": 1}, "mean_difference": -0.323, "mean_absolute_difference_as_percent_of_the_mean_size": 61.0, "mean_absolute_difference_in_changes_between_members_as_percent_of_their_mean_size": 46.9}}}]}